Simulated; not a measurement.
{"material": "amorphous Zn₅₃Sn₃₉Ga₈ oxide", "nominal_atomic_percent": {"Ga": 3.29, "O": 58.85, "Sn": 16.05, "Zn": 21.81}, "how_its_cells_were_made": "The learned potential PET-MAD-S 1.6 cooled 6 melts of about 101 atoms (starting temperature 3300 to 3600 K) at 72 to 80 K/ps, with its pressure corrected to DFT's, to 45% of their starting temperature, and then to 300 K in a few ps. VASP, in r²SCAN+rVV10 without spin, then relaxed each glass's atoms and volume at 0 K. Springs kept the hot anions from pairing. So fast a quench leaves more disorder than a real glass has, and the composition may really crystallise or unmix.", "cell": "Number 6 of 6. One cell's values scatter about the glass's.", "atoms_in_the_cell": {"Ga": 4, "O": 60, "Sn": 16, "Zn": 22}, "structure": {"method": "A learned potential's quench, last relaxed in r²SCAN+rVV10 by our DFT code.", "cubic_cell_side_angstrom": 10.767, "positions_angstrom": {"Ga": [[0.16, 0.72, 5.37], [4.75, 1.37, 0.48], [2.58, 4.32, 4.48], [8.52, 5.96, 7.42]], "O": [[3.71, 0.56, 2.04], [5.73, 2.01, 9.6], [6.72, 6.12, 3.78], [7.41, 8.85, 3.86], [8.17, 9.69, 9.28], [0.64, 1.03, 1.35], [1.57, 0.56, 4.04], [0.96, 4.26, 8.7], [9.11, 6.86, 10.43], [5.0, 4.36, 6.94], [7.14, 9.56, 6.34], [1.06, 7.21, 6.47], [1.1, 6.36, 0.72], [4.31, 4.98, 4.0], [3.53, 2.32, 4.26], [8.85, 3.08, 3.43], [8.87, 4.71, 8.81], [0.7, 6.8, 8.98], [5.05, 8.71, 2.26], [1.75, 8.65, 3.76], [1.08, 1.79, 9.51], [10.72, 3.9, 0.57], [9.27, 7.46, 4.86], [3.18, 2.69, 0.86], [10.19, 5.78, 3.19], [1.79, 6.05, 4.27], [3.54, 4.83, 9.94], [6.62, 0.63, 3.41], [3.09, 7.17, 2.11], [3.65, 6.58, 7.56], [8.07, 5.28, 1.66], [8.52, 2.06, 10.24], [5.3, 5.93, 1.16], [2.72, 9.41, 6.63], [1.97, 4.24, 6.26], [10.3, 10.03, 6.42], [8.93, 7.71, 7.73], [6.21, 7.46, 9.63], [3.64, 0.35, 9.99], [6.75, 6.48, 7.01], [10.17, 8.24, 2.3], [0.66, 9.52, 9.33], [5.3, 9.51, 8.35], [6.65, 3.64, 4.83], [9.29, 5.03, 6.04], [4.69, 7.42, 4.96], [1.37, 3.54, 3.22], [3.41, 8.09, 9.99], [4.68, 1.09, 6.62], [4.17, 10.1, 4.37], [7.46, 2.69, 7.19], [6.36, 4.72, 9.88], [1.81, 9.46, 1.09], [5.97, 10.57, 0.48], [5.76, 2.78, 1.7], [1.57, 1.14, 6.64], [10.16, 2.3, 6.0], [7.43, 7.91, 1.49], [8.58, 10.72, 1.52], [9.6, 0.07, 4.08]], "Sn": [[3.1, 0.5, 5.57], [1.85, 5.76, 7.62], [1.04, 7.03, 2.63], [8.55, 3.28, 5.51], [10.47, 5.43, 10.1], [7.4, 3.19, 9.11], [4.89, 6.72, 2.95], [1.7, 0.15, 10.42], [5.66, 5.58, 5.52], [8.84, 9.32, 5.29], [8.55, 7.03, 2.98], [2.21, 1.88, 2.57], [7.18, 6.34, 0.19], [6.84, 9.78, 2.17], [7.06, 8.54, 8.09], [3.19, 9.44, 2.64]], "Zn": [[4.89, 0.66, 8.45], [3.39, 6.42, 0.27], [10.33, 2.13, 10.72], [9.68, 8.49, 9.44], [4.84, 4.07, 0.52], [3.68, 8.46, 8.03], [10.44, 10.14, 2.24], [10.34, 4.02, 2.48], [0.92, 2.82, 7.3], [5.02, 9.07, 10.36], [2.65, 7.77, 5.31], [5.73, 9.19, 5.05], [4.93, 5.43, 8.58], [5.61, 2.66, 6.33], [1.49, 8.01, 10.4], [0.89, 9.04, 7.33], [7.05, 4.0, 2.74], [10.71, 6.15, 5.2], [8.42, 1.27, 3.0], [2.13, 3.42, 10.13], [5.17, 1.83, 3.38], [7.79, 0.31, 10.46]]}}, "density": {"method": "The volume that VASP's r²SCAN+rVV10 gave after the learned potential's quench.", "known_error": "It was 4% from the measured density (root mean square) in 45 oxide glasses and dense films.", "g_per_cm3": 6.09}, "thermal_conductivity": {"method": "Calculated by the harmonic theory of Allen and Feldman, in r²SCAN+rVV10 without spin, by our plane-wave PAW DFT code. That relaxed the cell's atoms again at its volume, to 0.003 eV/Å, and found its force constants by perturbation theory, at 500 eV and Γ. They were interpolated to 4×4×4 wavevectors, with the long-ranged forces of the Born charges. A mode's diffusivity sums its couplings to the others by the heat flux, and we gave that sum's delta function a Gaussian's standard deviation of 1 meV, which is four spacings of the lower half of the modes. The modes have Bose–Einstein statistics, and the structure is frozen at every temperature. Anharmonicity, the long free paths of sound waves, any electrons' heat and a film's interfaces are left out.", "known_error": "It usually reads low, and it failed its check on films. For about 55 bulk oxide glasses at room temperature, it gave a median 0.8 of the measured value, and 0.65 to 1.1 for eight in ten. About a quarter of those were measured as diffusivities, which we multiplied by our own heat capacities. For 19 oxide and nitride films the median was 0.8 too, but that range was 0.5 to 1.6, and it predicted the changes between one laboratory's films no better than assuming none. In–Zn and In–Ga–Zn oxides read 0.45 to 0.75, and no oxide of Hf or Zr could be checked. Other temperatures are nearly unchecked, and the cold values can be much lower still, as Si₃N₄'s was at 100 K.", "at_300_k_w_per_m_k": 0.841, "along_x_y_and_z_at_300_k_w_per_m_k": [0.864, 0.854, 0.804], "by_temperature_w_per_m_k": {"100 K": 0.465, "150 K": 0.616, "200 K": 0.72, "250 K": 0.791, "300 K": 0.841, "400 K": 0.901, "500 K": 0.933, "600 K": 0.953}}, "dielectric_response": {"method": "Perturbation theory in r²SCAN+rVV10 by our DFT code, on a shifted 2×2×2 mesh, with the ions' part from the harmonic modes at Γ. One soft mode can dominate that part in a cell.", "known_error": "These weren't themselves checked against measurements. In 356 oxide cells both constants were a median 2% above those of a method in VASP, whose static constant erred by about 25% against measured oxides. That one was 1.6 to 1.8 times too high for five of nine films with much La or Zr, and only 0.4 to 0.6 of the four highest measured constants, those of Nb₂O₅, SrTa₂O₆, LaLuO₃ and a bismuth borate.", "electronic_dielectric_constant": 4.2, "static_dielectric_constant": 14.2, "mean_born_charges_e": {"Ga": 3.08, "O": -2.06, "Sn": 3.95, "Zn": 2.18}}, "run_times": ["r²SCAN+rVV10 relaxation, perturbation theory with a field and Allen–Feldman sums in our DFT code (102 atoms): 753 s on 16 vCPUs (AMD EPYC)."]}